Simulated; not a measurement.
{"formula": "Eu2BN2I", "space_group": "P2_1/m", "property": "orbital make-up of the electronic states", "method": {"name": "r²SCAN, with Löwdin's projections of the states", "program": "our DFT code", "known_error": "In our tests on 61 crystals, our DFT code and VASP agreed within 0.05 eV on a centre and 1 point on a share nine times in ten, but another choice of orbitals often changes a share by 10 to 60% of itself, and typically moves a centre by 0.1 eV, or by 0.3 for an early metal's d and 0.7 for a metal's p."}, "notes": ["Our DFT code projects the states on free atoms' orbitals, made orthogonal by Löwdin's method, and our own script averages over energy, so counts and shares are approximate.", "A shell's centre is the mean energy of the middle 80% of its filled states, over all its element's atoms, and its marks are the means around their 10% and 90% points. Its count includes its share of the bonds, so a formally empty shell has one too.", "What a shell has below the lowest energy that is counted, as in the 2s bands of N, O and F, is left out, so its count can be short.", "Energies are from the valence-band top, and states are counted down to −12 eV. A shell may have gaps between its marks, so its centre is a mean and needn't be a level. Weight in a distant band can pull a mark far out, and the centre too.", "The shares of the highest filled and the lowest empty state are means over any states that are degenerate with them. Those within 0.3 eV can differ, since a flatter band nearby can outweigh that state.", "The d shell of Eu is wide enough to take in part of the neighbours' states, so its weight in the filled states can be too high.", "These states are calculated without spin–orbit coupling, which would split Eu 4f and I 5p, and could mix or swap the make-up of the band edges.", "The remaining notes are on the crystal's structure and ground state.", "r²SCAN can make the volume of a compound of divalent Eu 5% too small.", "r²SCAN puts europium's filled 4f states too high, so the real gap may be much wider than r²SCAN's.", "The ground state's two gaps alone don't show whether spin–orbit coupling has inverted the bands.", "With spin–orbit coupling a gap in r²SCAN is usually too narrow, unless the bands are inverted, so it needn't be nearer the real one than the gap without.", "r²SCAN can choose the wrong magnetic order, or give one to a crystal that really has none."], "caution": "Some of these results are doubtful; see the notes after them.", "structure": {"cell": {"a": 10.22, "b": 4.117, "c": 13.045, "beta": 91.71}, "sites": [["Eu", "2e", 0.0782, 0.25, 0.4029], ["Eu", "2e", 0.1953, 0.25, 0.8858], ["Eu", "2e", 0.6015, 0.25, 0.3258], ["Eu", "2e", 0.6551, 0.25, 0.8659], ["B", "2e", 0.1619, 0.25, 0.648], ["B", "2e", 0.5801, 0.25, 0.102], ["N", "2e", 0.0524, 0.25, 0.5892], ["N", "2e", 0.2712, 0.25, 0.7081], ["N", "2e", 0.4743, 0.25, 0.1604], ["N", "2e", 0.6927, 0.25, 0.0516], ["I", "2e", 0.076, 0.25, 0.1417], ["I", "2e", 0.6527, 0.25, 0.5951]], "relaxed_in": "r²SCAN", "starting_structure": "a calculated one from the Materials Project"}, "values": {"filled_shells": {"Eu 5d": {"electrons_per_atom": 1.0, "centre_eV": -4.92, "lower_mark_eV": -6.5, "upper_mark_eV": -2.2}, "Eu 4f": {"electrons_per_atom": 6.9, "centre_eV": -0.23, "lower_mark_eV": -0.3, "upper_mark_eV": -0.1}, "B 2p": {"electrons_per_atom": 1.4, "centre_eV": -5.48, "lower_mark_eV": -6.1, "upper_mark_eV": -5.0}, "N 2p": {"electrons_per_atom": 4.1, "centre_eV": -4.77, "lower_mark_eV": -6.5, "upper_mark_eV": -3.2}, "I 5p": {"electrons_per_atom": 5.2, "centre_eV": -5.22, "lower_mark_eV": -6.1, "upper_mark_eV": -4.4}}, "shares_within_0.3_eV_of_the_valence_band_top_percent": {"Eu 4f": 98, "Eu 5d": 1}, "shares_within_0.3_eV_of_the_conduction_band_bottom_percent": {"Eu 5d": 16, "Eu 4f": 13, "N 2p": 3, "I 5p": 2, "B 2p": 1, "the rest": 65}, "shares_of_the_highest_filled_state_percent": {"Eu 4f": 94, "N 2p": 2, "Eu 5d": 1, "I 5p": 1, "the rest": 1}, "shares_of_the_lowest_empty_state_percent": {"Eu 4f": 21, "Eu 5d": 13, "N 2p": 2, "B 2p": 1, "the rest": 63}, "other_spins_edge_below_the_valence_band_top_eV": 2.94, "other_spins_edge_above_the_conduction_band_bottom_eV": 0.18, "top_and_bottom_have_opposite_spins": false}, "ground_state": {"method": "r²SCAN", "program": "our DFT code", "energy_above_hull_meV_per_atom": 0, "magnetic_order": "ferromagnetic"}, "notes_on_the_results": {"notes": ["The rest of the states lies in shells that aren't named, such as most elements' outer s, or in no orbital, as between the atoms. At the conduction-band bottom it is so large that the named shells are a poor description. Most metals' empty p shells aren't projected on, so their neighbours' counts and shares take in part of that weight."]}, "run_times": {"this_property": ["Our DFT code, r²SCAN single point with density of states (24 atoms, 63 k-points, 420-point k-mesh for the density of states, spin-polarised): 3.7 min on 16 vCPUs (AMD EPYC)."]}}